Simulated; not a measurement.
{"formula": "RhP3O9", "space_group": "Cc", "property": "band gap", "method": {"name": "HSE06, without phonons or spin–orbit coupling, but for the values that name the coupling", "program": "dft", "known_error": "In our tests on 13 compounds of Ru, Rh or Os without moments, to which it gave under 2.3 eV, HSE06's gap was always wider than the measured one, by 0.35 eV on average."}, "notes": ["If this gap lies between the filled and the empty d levels of Rh, excitations within that shell can absorb light far below it.", "Coordinates of k are in the reciprocal axes of the conventional cell.", "The remaining notes are on the crystal's structure and ground state.", "A crystal with this formula and space group has been made, but this one began from another, predicted structure, and needn't have the same arrangement of atoms."], "caution": "The crystal's structure or ground state is in some doubt; see the notes after the results.", "values": {"band_gap_eV": 4.11, "gap_type": "indirect, but nearly direct", "valence_top_at": "zone-boundary point k = (1, 0, 0)", "conduction_bottom_at": "Γ", "least_direct_gap_eV": 4.13, "least_direct_gap_at": "zone-boundary point k = (1, 0, 0)", "band_gap_with_spin_orbit_eV": 4.1}, "structure": {"cell": {"a": 13.039, "b": 6.48, "c": 9.329, "beta": 126.49}, "sites": [["Rh", "4a", 0, 0.2409, 0], ["P", "4a", 0.1356, 0.1009, 0.8198], ["P", "4a", 0.2444, 0.45, 0.7397], ["P", "4a", 0.3629, 0.0876, 0.6782], ["O", "4a", 0.0228, 0.1119, 0.8239], ["O", "4a", 0.12, 0.0282, 0.1757], ["O", "4a", 0.1543, 0.4129, 0.0863], ["O", "4a", 0.1686, 0.3257, 0.7945], ["O", "4a", 0.2627, 0.0413, 0.0057], ["O", "4a", 0.2849, 0.2889, 0.6534], ["O", "4a", 0.3547, 0.4592, 0.4106], ["O", "4a", 0.391, 0.0232, 0.3381], ["O", "4a", 0.475, 0.1406, 0.6795]], "relaxed_in": "r²SCAN", "starting_structure": "a calculated one from the Alexandria database"}, "ground_state": {"method": "r²SCAN", "program": "dft", "energy_above_hull_meV_per_atom": 18, "band_gap_eV": 2.41, "magnetic_order": "none"}, "notes_on_the_results": {"notes": ["The gap with spin–orbit coupling is HSE06's, less the 0.01 eV that the coupling takes from the gap in r²SCAN on this structure.", "The remaining notes are on the crystal's structure and ground state.", "The crystal lies 18 meV per atom above another structure of this formula, one built by analogy with a form of IrP₃O₉, in space group P-1."]}, "run_times": {"this_property": ["HSE06 single point with band energies (26 atoms, 36 k-points, bands at 4 k-points): 36 s on 16 vCPUs (AMD EPYC).", "r²SCAN+SOC single point with band energies (26 atoms, 36 k-points, with a search for the band edges over many further k-points): 71 s on 16 vCPUs (AMD EPYC).", "Together these used 29 vCPU-minutes.", "Of these, the runs added for a study of the band edges with spin–orbit coupling (methods run: r²SCAN+SOC) used 19 vCPU-minutes.", "A calculation may also rest on runs that weren't added for it."]}}